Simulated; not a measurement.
{"formula": "Ca2MgRu2", "space_group": "Immm", "property": "Bader charges", "method": {"name": "r²SCAN, with Bader's analysis of the density", "program": "our DFT code", "known_error": "In our tests on over 100 crystals, our DFT code's and VASP's mean charges of an element differed by 0.01 e in the median, and by about 0.3 e at most, in perchlorates, where our DFT code's match a calculation with all the electrons."}, "notes": ["A Bader charge is not an oxidation state: in a salt it's usually smaller, and in an alloy it also counts how the atoms share the space.", "Our own script averages the atoms' charges, and gives any maximum of the density on a bond between two like atoms of a non-metal or metalloid to those atoms.", "Electrons between the atoms, as in an electride, count as an atom's unless the density has a maximum there."], "structure": {"cell": {"a": 4.689, "b": 4.959, "c": 9.393}, "sites": [["Ca", "4i", 0, 0, 0.2994], ["Mg", "2b", 0, 0.5, 0.5], ["Ru", "4g", 0, 0.2585, 0]], "relaxed_in": "r²SCAN", "starting_structure": "a calculated one from the Alexandria database"}, "values": {"mean_charges_e": {"Ca": 1.29, "Mg": 1.32, "Ru": -1.95}, "mean_basin_volumes_Å3": {"Ca": 15.1, "Mg": 8.8, "Ru": 35.2}}, "ground_state": {"method": "r²SCAN", "program": "our DFT code", "energy_above_hull_meV_per_atom": 68, "magnetic_order": "none"}, "run_times": {"this_property": ["Our DFT code, r²SCAN single point with Bader charges (5 atoms, 864 k-points): 23 s on 4 vCPUs (Intel Xeon)."]}}